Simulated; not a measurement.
{"material": "amorphous Hf₂Ta₂O₉ on monolayer MoS₂", "family": "amorphous insulators on monolayer channels", "design": {"channel": "MoS2", "host": "Ta", "guest": "Hf", "share": 0.5, "nitrogen": 0}, "what": "one periodic stack of amorphous Hf₂Ta₂O₉ and monolayer MoS₂, with two interfaces", "formula": "Hf16Mo12Ta16H8O76S24", "method": "A stack is periodic, with one perfect trigonal prismatic sheet of 12 formula units between the two faces of a film of the insulator. The film was melted and quenched alone by the learned potential PET-MAD, with every mass set to 25 u, and four hydrogens on each face, which extra anions balance (two H₂O in an oxide). Restraints kept it within 21 Å, the anions apart, and each hydrogen on an anion near its face. That potential, with D3's dispersion, laid the sheet on the film and set the stack's height. Then r²SCAN+rVV10 relaxed its atoms for up to about eight steps at Γ, and r²SCAN at one other k-point lined up the sheet and the film's middle by the potentials at their atoms. The insulator's edges are medians over 6 cells of the glass alone, which PET-MAD quenched and r²SCAN relaxed. They are from PBE0 with 1/ε∞ of exact exchange, in one snapshot of PET-MAD's zero-point and 300 K vibrations. The sheet is cut from the 2H crystal, as r²SCAN+rVV10 relaxes that. Its edges are the free sheet's in HSE06, each moved as spin–orbit coupling moves r²SCAN's. The code is our DFT code, but for the crystal, the spin–orbit shifts and the glass's ε∞, which are VASP's.", "check_against_measurements": {"summary": "This method failed its check, against 20 barriers for holes by photoemission on MoS₂ and WS₂ of one or more layers. A change of insulator was 1.31 eV off (root mean square), where 0.5 was allowed and predicting no change gives 1.28. The values were 1.0 eV off, and the worst, one each of TiO₂ and ZnO, 2.5 eV. Three changes of channel on silica were 0.95 eV off, against 0.57. Six conduction edges by internal photoemission were from 0.4 eV too low to 1.4 eV too high. These figures are from before hydrogen was tethered to the anions in the melt. The channel's gap, which the barrier for electrons subtracts, is unchecked, as are the density, the permittivity and the bonds.", "properties": {}}, "caveats": ["The barriers rest on the dipoles of the film's faces, which the potential and the assumed amount of hydrogen set, and the standard errors leave that out. The potential feels no long-range field, and nothing keeps a film unpolarised. So a stack's barriers are for the film's middle, between faces whose own can differ by 2 eV. An insulator that is grown on a sheet may meet it quite differently, and its screening of the sheet's gap isn't included.", "A stack has a gap if r²SCAN gives it over 0.3 eV at its one k-point. The others are averaged in, and the mean is unsound if they are the majority.", "By our own rule, a cell is partly crystallised if its cations' strongest Bragg peak is over half a perfect crystal's. Glassy ones have 0.15 to 0.4 of it, and some lie between.", "The hybrid's gaps of these glasses can miss those of real films by about 2 eV either way. Silica's is 9.9 eV against a measured 8.9 (Afanas'ev and Stesmans, 2000).", "The quick quench leaves defects in some films, such as molecules of water, or silicon with under four anions."], "against_photoemission": "This very pair wasn't compared. In the check's Hf₀.₆₄Al₀.₃₆O₁.₈₂ on multilayer MoS₂, the barrier for holes is 0.34 eV below one group's measured value. In the check's HfO₂ on multilayer MoS₂, the barrier for holes is 0.19 eV above the median of 2 series of measurements (whose values span 0.2 eV). This design may miss by another amount.", "this_stack": {"electron_barrier_ev": 1.916, "hole_barrier_ev": 1.873, "r2scan_gap_at_one_k_point_ev": 2.122}, "mean_of_all_stacks": {"electron_barrier_ev": 1.535, "hole_barrier_ev": 2.255, "percent_with_a_gap": 100.0}, "partly_crystallised": false, "strongest_bragg_peak_of_the_cations": 0.346, "closest_pair_across_without_hydrogen": {"atoms": "S–O", "angstrom": 2.87}, "hydrogens_on_no_anion": 0, "oxygens_with_two_or_more_hydrogens": 1, "quench_ps": 13.8, "structure_from_learned_potential": {"lattice_angstrom": [[11.0, 0.0, 0.0], [-5.5, 9.526, 0.0], [0.0, 0.0, 25.687]], "sites_fractional": [["Mo", 0.1439, 0.6491, 0.0728], ["S", 0.8116, 0.3162, 0.0124], ["S", 0.8093, 0.3163, 0.1333], ["Mo", 0.3101, 0.9823, 0.0717], ["S", 0.9779, 0.6492, 0.0119], ["S", 0.977, 0.65, 0.1329], ["Mo", 0.1442, 0.1486, 0.0725], ["S", 0.8111, 0.8163, 0.0118], ["S", 0.8114, 0.8158, 0.1328], ["Mo", 0.3108, 0.4822, 0.0729], ["S", 0.9774, 0.1492, 0.0126], ["S", 0.9777, 0.1479, 0.1334], ["Mo", 0.4776, 0.8157, 0.0724], ["S", 0.1421, 0.4802, 0.0135], ["S", 0.1443, 0.483, 0.1338], ["Mo", 0.4779, 0.3164, 0.0719], ["S", 0.1439, 0.9829, 0.0115], ["S", 0.1444, 0.9822, 0.1325], ["Mo", 0.6451, 0.6495, 0.0723], ["S", 0.3102, 0.3159, 0.0119], ["S", 0.3114, 0.3155, 0.133], ["Mo", 0.8111, 0.9819, 0.0726], ["S", 0.4772, 0.6487, 0.0121], ["S", 0.4786, 0.6499, 0.1329], ["Mo", 0.6438, 0.1491, 0.0724], ["S", 0.3106, 0.8148, 0.0117], ["S", 0.3113, 0.8173, 0.1327], ["Mo", 0.811, 0.483, 0.0724], ["S", 0.4778, 0.1492, 0.0113], ["S", 0.4754, 0.1491, 0.1319], ["Mo", 0.9776, 0.8162, 0.0721], ["S", 0.6454, 0.4836, 0.0116], ["S", 0.6445, 0.483, 0.1326], ["Mo", 0.9766, 0.3148, 0.0736], ["S", 0.6448, 0.9824, 0.012], ["S", 0.6442, 0.9827, 0.1329], ["O", 0.4714, 0.2409, 0.5994], ["O", 0.072, 0.4729, 0.5198], ["O", 0.5547, 0.3218, 0.7098], ["O", 0.2958, 0.8727, 0.3916], ["Hf", 0.2612, 0.2943, 0.361], ["Hf", 0.333, 0.7156, 0.6718], ["O", 0.0977, 0.6448, 0.826], ["Hf", 0.0733, 0.7636, 0.7613], ["O", 0.4855, 0.4054, 0.3705], ["O", 0.8161, 0.75, 0.5037], ["Hf", 0.3833, 0.2391, 0.6697], ["Ta", 0.7504, 0.435, 0.6933], ["O", 0.225, 0.5652, 0.9074], ["O", 0.7529, 0.0506, 0.6586], ["O", 0.5728, 0.5506, 0.7694], ["O", 0.9708, 0.0207, 0.4974], ["Ta", 0.3176, 0.8072, 0.329], ["O", 0.9095, 0.5013, 0.6494], ["Ta", 0.9939, 0.4611, 0.3523], ["O", 0.6761, 0.3513, 0.4861], ["O", 0.1528, 0.6321, 0.3197], ["O", 0.5144, 0.0854, 0.443], ["O", 0.3425, 0.154, 0.5162], ["Hf", 0.9061, 0.1712, 0.4052], ["O", 0.2631, 0.4008, 0.824], ["O", 0.6568, 0.655, 0.3313], ["O", 0.8841, 0.2116, 0.4767], ["O", 0.4668, 0.7773, 0.3356], ["Ta", 0.7611, 0.1868, 0.6043], ["O", 0.1305, 0.9229, 0.4703], ["Hf", 0.1518, 0.3405, 0.6591], ["O", 0.1598, 0.9561, 0.5737], ["Ta", 0.0718, 0.9503, 0.6409], ["Hf", 0.4911, 0.8157, 0.5611], ["O", 0.3761, 0.6237, 0.531], ["O", 0.3055, 0.4525, 0.4123], ["O", 0.863, 0.5243, 0.3295], ["O", 0.7922, 0.0776, 0.771], ["O", 0.0885, 0.1659, 0.4108], ["O", 0.6826, 0.8156, 0.7811], ["Ta", 0.1845, 0.5206, 0.8432], ["O", 0.3713, 0.6987, 0.4308], ["O", 0.3027, 0.192, 0.3016], ["O", 0.3416, 0.8785, 0.5188], ["O", 0.5118, 0.7171, 0.6281], ["O", 0.323, 0.3544, 0.6219], ["Ta", 0.377, 0.4714, 0.7637], ["Ta", 0.7601, 0.6955, 0.7445], ["Ta", 0.1607, 0.1109, 0.4733], ["O", 0.0541, 0.3287, 0.729], ["O", 0.5746, 0.895, 0.4842], ["O", 0.6971, 0.2568, 0.6526], ["Hf", 0.7564, 0.8868, 0.477], ["O", 0.3437, 0.4871, 0.3167], ["O", 0.5562, 0.213, 0.3544], ["O", 0.8983, 0.5902, 0.4921], ["O", 0.6942, 0.8556, 0.5588], ["Ta", 0.6882, 0.9389, 0.7172], ["O", 0.4975, 0.8583, 0.7195], ["O", 0.6294, 0.6802, 0.4415], ["Hf", 0.3733, 0.0322, 0.5779], ["O", 0.2825, 0.0322, 0.6564], ["Hf", 0.2431, 0.5137, 0.4758], ["O", 0.3255, 0.536, 0.7055], ["Hf", 0.6889, 0.7075, 0.6088], ["O", 0.5891, 0.0575, 0.5717], ["O", 0.7123, 0.495, 0.4101], ["O", 0.7069, 0.5811, 0.6719], ["O", 0.0671, 0.6824, 0.5743], ["Hf", 0.4815, 0.6233, 0.38], ["O", 0.8987, 0.3513, 0.2741], ["O", 0.2955, 0.2989, 0.7283], ["O", 0.5848, 0.382, 0.2755], ["O", 0.2116, 0.9446, 0.7894], ["O", 0.9033, 0.7941, 0.7914], ["O", 0.0462, 0.3173, 0.3453], ["Ta", 0.4166, 0.8951, 0.4528], ["O", 0.1857, 0.5346, 0.6283], ["Ta", 0.6982, 0.5552, 0.4798], ["O", 0.3598, 0.6447, 0.8006], ["O", 0.795, 0.3329, 0.7499], ["O", 0.3086, 0.1789, 0.4162], ["O", 0.0671, 0.5119, 0.4219], ["O", 0.3681, 0.8537, 0.6153], ["O", 0.9753, 0.2867, 0.6183], ["Hf", 0.0087, 0.7929, 0.5263], ["Hf", 0.52, 0.2701, 0.4284], ["Hf", 0.4097, 0.3516, 0.5472], ["O", 0.9085, 0.8221, 0.5999], ["O", 0.8339, 0.3507, 0.5597], ["Ta", 0.9088, 0.2729, 0.7739], ["O", 0.3645, 0.965, 0.287], ["O", 0.9911, 0.357, 0.8379], ["O", 0.1928, 0.7145, 0.7194], ["O", 0.85, 0.5778, 0.7475], ["O", 0.7525, 0.8194, 0.689], ["O", 0.8335, 0.314, 0.3942], ["O", 0.2283, 0.3113, 0.5079], ["Ta", 0.4679, 0.1809, 0.292], ["Ta", 0.6745, 0.4993, 0.3349], ["Hf", 0.8792, 0.3923, 0.4744], ["O", 0.7789, 0.9716, 0.4062], ["O", 0.496, 0.418, 0.4757], ["O", 0.6149, 0.5413, 0.5589], ["O", 0.012, 0.8315, 0.6979], ["O", 0.0838, 0.1199, 0.6562], ["Ta", 0.0205, 0.5014, 0.5901], ["O", 0.5912, 0.1665, 0.2393], ["H", 0.9154, 0.2763, 0.2645], ["H", 0.8054, 0.3264, 0.2617], ["H", 0.3877, 0.4934, 0.2838], ["H", 0.5665, 0.0742, 0.2273], ["H", 0.7436, 0.8655, 0.8098], ["H", 0.39, 0.7338, 0.7833], ["H", 0.1916, 0.01, 0.8066], ["H", 0.0635, 0.6624, 0.8581]]}, "structure_after_r2scan": {"lattice_angstrom": [[11.0, 0.0, 0.0], [-5.5, 9.526, 0.0], [0.0, 0.0, 25.687]], "sites_fractional": [["Mo", 0.0665, 0.6583, 0.0985], ["S", 0.7339, 0.3258, 0.0376], ["S", 0.7346, 0.3279, 0.1589], ["Mo", 0.2339, 0.9919, 0.0998], ["S", 0.9004, 0.6594, 0.0378], ["S", 0.8999, 0.6582, 0.1596], ["Mo", 0.0674, 0.1587, 0.0993], ["S", 0.7342, 0.8253, 0.0378], ["S", 0.7331, 0.8253, 0.1594], ["Mo", 0.2334, 0.4917, 0.0988], ["S", 0.9013, 0.159, 0.0381], ["S", 0.8991, 0.1582, 0.1595], ["Mo", 0.3988, 0.8239, 0.0981], ["S", 0.0672, 0.4919, 0.0378], ["S", 0.0669, 0.4923, 0.1595], ["Mo", 0.4005, 0.3257, 0.0998], ["S", 0.0682, 0.9926, 0.0387], ["S", 0.0667, 0.9917, 0.1602], ["Mo", 0.5666, 0.659, 0.0984], ["S", 0.2341, 0.3247, 0.0386], ["S", 0.2333, 0.3258, 0.1604], ["Mo", 0.7335, 0.9915, 0.0983], ["S", 0.3993, 0.6575, 0.0375], ["S", 0.3999, 0.6586, 0.1595], ["Mo", 0.568, 0.1594, 0.0988], ["S", 0.2326, 0.826, 0.0379], ["S", 0.2327, 0.8231, 0.1596], ["Mo", 0.7335, 0.4927, 0.0984], ["S", 0.4, 0.159, 0.039], ["S", 0.4028, 0.159, 0.1608], ["Mo", 0.9005, 0.8255, 0.099], ["S", 0.5654, 0.4912, 0.038], ["S", 0.5681, 0.4946, 0.1595], ["Mo", 0.9003, 0.3259, 0.0986], ["S", 0.5667, 0.992, 0.0376], ["S", 0.5649, 0.9895, 0.158], ["O", 0.4907, 0.2384, 0.5904], ["O", 0.1004, 0.4813, 0.5104], ["O", 0.5753, 0.3214, 0.6981], ["O", 0.3238, 0.866, 0.3807], ["Hf", 0.2774, 0.2876, 0.3515], ["Hf", 0.3567, 0.7184, 0.6636], ["O", 0.129, 0.6457, 0.8197], ["Hf", 0.0882, 0.7541, 0.7527], ["O", 0.5053, 0.4051, 0.3622], ["O", 0.8316, 0.7418, 0.5005], ["Hf", 0.4006, 0.2369, 0.66], ["Ta", 0.7728, 0.4329, 0.6837], ["O", 0.2298, 0.5386, 0.9042], ["O", 0.7776, 0.0528, 0.6487], ["O", 0.5913, 0.5452, 0.7611], ["O", 0.9958, 0.0041, 0.4889], ["Ta", 0.3424, 0.8002, 0.3176], ["O", 0.9316, 0.5023, 0.6398], ["Ta", 0.0171, 0.4554, 0.342], ["O", 0.7008, 0.3507, 0.4788], ["O", 0.1744, 0.6254, 0.3096], ["O", 0.5378, 0.0817, 0.4341], ["O", 0.3755, 0.1556, 0.5048], ["Hf", 0.9309, 0.1686, 0.3977], ["O", 0.2808, 0.3946, 0.8164], ["O", 0.6789, 0.6446, 0.3211], ["O", 0.9176, 0.2158, 0.4691], ["O", 0.4897, 0.7687, 0.3259], ["Ta", 0.7864, 0.1875, 0.5939], ["O", 0.163, 0.9205, 0.4604], ["Hf", 0.1782, 0.3459, 0.6501], ["O", 0.1857, 0.9603, 0.5634], ["Ta", 0.0996, 0.9521, 0.6318], ["Hf", 0.5129, 0.8117, 0.5519], ["O", 0.4035, 0.6169, 0.5224], ["O", 0.3268, 0.4456, 0.4037], ["O", 0.8827, 0.514, 0.3206], ["O", 0.8179, 0.074, 0.7606], ["O", 0.109, 0.1566, 0.4032], ["O", 0.6942, 0.8094, 0.7706], ["Ta", 0.1975, 0.5082, 0.8387], ["O", 0.3961, 0.6925, 0.4223], ["O", 0.3269, 0.1844, 0.2953], ["O", 0.3648, 0.8735, 0.5093], ["O", 0.5381, 0.7193, 0.6195], ["O", 0.3498, 0.3603, 0.613], ["Ta", 0.3959, 0.4717, 0.7564], ["Ta", 0.7765, 0.6919, 0.7354], ["Ta", 0.1888, 0.1082, 0.4644], ["O", 0.0779, 0.3332, 0.7195], ["O", 0.5972, 0.8902, 0.475], ["O", 0.7206, 0.2581, 0.6415], ["Hf", 0.7779, 0.8794, 0.4687], ["O", 0.3631, 0.4807, 0.3067], ["O", 0.5779, 0.22, 0.3478], ["O", 0.9245, 0.5933, 0.4802], ["O", 0.7178, 0.8572, 0.5499], ["Ta", 0.7096, 0.9388, 0.707], ["O", 0.5198, 0.8658, 0.7095], ["O", 0.6586, 0.678, 0.4318], ["Hf", 0.3983, 0.0306, 0.5685], ["O", 0.3085, 0.0295, 0.647], ["Hf", 0.2683, 0.5117, 0.4666], ["O", 0.3507, 0.5416, 0.6978], ["Hf", 0.7148, 0.7085, 0.5992], ["O", 0.6129, 0.0578, 0.5618], ["O", 0.7319, 0.4867, 0.4016], ["O", 0.7326, 0.5833, 0.663], ["O", 0.0855, 0.685, 0.5653], ["Hf", 0.504, 0.6129, 0.3703], ["O", 0.9207, 0.3329, 0.2696], ["O", 0.3171, 0.3021, 0.7188], ["O", 0.6053, 0.3721, 0.2648], ["O", 0.2228, 0.9262, 0.7877], ["O", 0.9202, 0.7923, 0.7811], ["O", 0.0765, 0.3123, 0.3379], ["Ta", 0.4403, 0.8915, 0.4433], ["O", 0.2105, 0.5383, 0.6192], ["Ta", 0.7218, 0.5524, 0.4716], ["O", 0.3746, 0.6373, 0.7951], ["O", 0.8145, 0.3297, 0.7395], ["O", 0.3304, 0.1767, 0.407], ["O", 0.0915, 0.5088, 0.4116], ["O", 0.39, 0.8515, 0.6053], ["O", 0.0012, 0.2893, 0.6094], ["Hf", 0.0324, 0.798, 0.5158], ["Hf", 0.54, 0.2672, 0.4226], ["Hf", 0.4339, 0.3512, 0.539], ["O", 0.934, 0.8265, 0.5924], ["O", 0.8614, 0.3538, 0.5501], ["Ta", 0.929, 0.2697, 0.7634], ["O", 0.3949, 0.9617, 0.2766], ["O", 0.0061, 0.3509, 0.8279], ["O", 0.2128, 0.7118, 0.7103], ["O", 0.8718, 0.576, 0.7387], ["O", 0.7742, 0.8187, 0.6799], ["O", 0.8581, 0.3099, 0.3858], ["O", 0.2502, 0.3033, 0.4994], ["Ta", 0.4934, 0.176, 0.2845], ["Ta", 0.6936, 0.4871, 0.3262], ["Hf", 0.9058, 0.3941, 0.4648], ["O", 0.8013, 0.9701, 0.3993], ["O", 0.5186, 0.4182, 0.4673], ["O", 0.6367, 0.5369, 0.5514], ["O", 0.0435, 0.8364, 0.6897], ["O", 0.1194, 0.1259, 0.6471], ["Ta", 0.0454, 0.5055, 0.5807], ["O", 0.6573, 0.1628, 0.2524], ["H", 0.9646, 0.2784, 0.2611], ["H", 0.8158, 0.2727, 0.263], ["H", 0.4102, 0.4872, 0.2743], ["H", 0.6419, 0.069, 0.2488], ["H", 0.7483, 0.8569, 0.801], ["H", 0.3915, 0.7231, 0.7782], ["H", 0.212, 0.0012, 0.8014], ["H", 0.1396, 0.7037, 0.8495]]}, "definitions": "The barrier for holes is the channel's valence edge less the insulator's, and that for electrons is the insulator's conduction edge less the channel's. By our own rule, the glass's valence edge passes over one filled level for every 20 anions, which in oxides usually puts it 0.2 to 0.7 eV under the highest, and with nitrogen can put it further. Its conduction edge passes over up to as many empty levels that are spread over fewer than ten atoms.", "run_times": ["r²SCAN and HSE06 on the channel in our DFT code, 2 runs (3 to 12 atoms): 8 to 30 s each on 16 vCPUs (AMD EPYC, Intel Xeon).", "melt, quench and vibrations of the glass with PET-MAD, 6 runs (104 atoms): 1,534 to 1,599 s each on 4 vCPUs (AMD EPYC).", "r²SCAN relaxation of the glass in our DFT code, 6 runs (104 atoms): 231 to 659 s each on 16 vCPUs (AMD EPYC, Intel Xeon).", "levels of the glass in our DFT code, once with HSE06 and twice with dielectric-dependent PBE0, 6 runs (104 atoms): 315 to 992 s each on 16 vCPUs (AMD EPYC, Intel Xeon).", "melt and quench of the film with PET-MAD, 16 runs (116 atoms): 1,601 to 2,113 s each on 4 vCPUs (AMD EPYC).", "relaxation of the sheet on the film with PET-MAD and D3, 16 runs (152 atoms): 332 to 629 s each on 4 vCPUs (AMD EPYC).", "r²SCAN+rVV10 relaxation of the stack in our DFT code, 16 runs (152 atoms): 73 to 117 s each on 16 vCPUs (AMD EPYC)."]}